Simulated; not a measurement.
{"formula": "MnCO3", "space_group": "P2/c", "property": "effective masses", "method": {"name": "r²SCAN+U without spin–orbit coupling or phonons, as the bare bands' conductivity masses, averaged over each edge's carriers at 300 K", "program": "The DFT code and BoltzTraP2 26.3.1"}, "notes": ["A carrier's mass is the harmonic mean over directions.", "The distance to the next band is the least at one k-point, among the states within 0.1 eV of the edge.", "The moments are held in their order, which a real crystal may have lost at 300 K. Another order, even of nearly the same energy, can halve or double a heavy mass.", "These masses can depend strongly on the U, and with the same U two codes differed by a quarter in one of our tests. Real carriers in such a crystal may hop as small polarons, which are left out.", "The remaining notes are on the crystal's structure and ground state.", "A real form can lie above another if it is made at high pressure or temperature. DFT can also misrank two forms, as r²SCAN puts rutile above anatase, and hcp Co above bcc.", "In our tests on oxides of divalent Mn or Ni, the gap in r²SCAN with a U was mostly too narrow, by up to 1.8 eV.", "r²SCAN+U can choose the wrong magnetic order, or give one to a crystal that really has none."], "caution": "Some of these results are doubtful; see the notes after them.", "values": {"electron_mass_mₑ": 1.5, "electron_masses_by_direction_mₑ": {"at 20° from [101]": 1.0, "along b": 1.4, "at 7° from [10−1]": 3.6}, "electron_density_of_states_mass_mₑ": 2.5, "effective_density_of_conduction_states_at_300_K_per_cm3": 1e+20, "distance_to_the_next_conduction_band_of_its_spin_eV": 0.0, "hole_mass_mₑ": 12, "hole_masses_by_direction_mₑ": {"at 11° from the normal to the ab plane": 9.7, "along b": 9.8, "at 11° from a": 24}, "hole_density_of_states_mass_mₑ": 10, "effective_density_of_valence_states_at_300_K_per_cm3": 8.5e+20, "distance_to_the_next_valence_band_of_its_spin_eV": 0.0}, "structure": {"cell": {"a": 3.81, "b": 4.796, "c": 6.105, "beta": 106.09}, "sites": [["Mn", "2e", 0, 0.1864, 0.25], ["C", "2f", 0.5, 0.6858, 0.25], ["O", "2f", 0.5, 0.4174, 0.25], ["O", "4g", 0.2365, 0.1789, 0.6158]], "relaxed_in": "r²SCAN+U (U = 1.7 eV on Mn)", "starting_structure": "a calculated one from the Open Quantum Materials Database"}, "ground_state": {"method": "r²SCAN+U", "program": "dft", "energy_above_hull_meV_per_atom": 35, "magnetic_order": "antiferromagnetic"}, "notes_on_the_results": {"notes": ["The magnetic cell is twice as large as the crystal's primitive cell. That folds the bands, so the next band can be the same one, brought from another wavevector.", "The remaining notes are on the crystal's structure and ground state.", "The crystal's relaxation began in space group P-1 with 10 atoms in the primitive cell, and ended within 0.03 Å of the higher symmetry of space group P2/c.", "The crystal lies 35 meV per atom above another structure of this formula, a measured one (COD 2101387) in space group R-3c."], "on_the_method": {"known_error": "We have no test on magnets or on bands as narrow as its holes', whose masses depend strongly on the functional and the U, and whose real carriers often hop as small polarons."}}, "run_times": {"this_property": ["r²SCAN+U single point with band energies, 6 runs (20 atoms, 160 k-points, spin-polarised): from 15 s (bands at 1 k-point) to 57 s (bands at 320 k-points) on 16 vCPUs (Intel Xeon), summing to 2.9 min.", "BoltzTraP2, band interpolation and Boltzmann transport (20 atoms, 10 bands, 643 irreducible k-points): 9 s on 4 vCPUs (AMD EPYC).", "Together these used 47 vCPU-minutes."]}}